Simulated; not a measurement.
{"formula": "HgBeS2", "space_group": "I-42d", "property": "point defect", "of": {"defect": "Ni on Hg's site"}, "method": {"name": "r²SCAN supercell at one k-point, searched from several starting structures in PBEsol, corrected for its size, and set against HSE06's band edges", "program": "VASP 6.6.1, with our DFT code for the band edges and the permittivity, and pydefect 0.10.1 for the correction", "known_error": "Twenty-nine levels of Ti to Cu, nearly all in tetrahedral semiconductors, were 0.2 eV from measured ones on average, but both in gaps of over 3.5 eV were 0.8 too high; formation energies were 0.5 eV off for Schottky and Frenkel pairs, nearly all in halides, and a like calculation of neutral oxygen vacancies was 0.8 eV off."}, "notes": ["Charges from +4 to −2 were calculated, in a supercell of 48 atoms whose images lie 10.1 Å apart. There, at one mean-value k-point, away from Γ, VASP relaxed 35 defect structures with PBEsol, and then, with r²SCAN, the best at each charge that the defect held. A relaxation stops, often at its first step in the second functional, once it is predicted to gain under 4 meV more in the first or 8 meV in the second, and that gain is counted. One that runs out of steps may have up to 50 meV left. The size correction (after Kumagai and Oba) uses a static permittivity of 12.8 to 19.1 by axis.", "The remaining notes are on the crystal's structure and ground state.", "The gap in r²SCAN is typically 20 to 30% too narrow, by our tests."], "caution": "Some of these results are doubtful; see the notes after them.", "values": {"host_band_gap_eV": 2.5, "stable_charges": [1, 0, -1], "further_charges_may_be_stable": true, "transition_levels": [{"charges": "+1/0", "above_valence_band_eV": 0.25, "below_conduction_band_eV": 2.25}, {"charges": "0/-1", "above_valence_band_eV": 1.92, "below_conduction_band_eV": 0.58}], "formation_energy_with_fermi_level_at_valence_band_top_eV": {"+2": 0.77, "+1": 0.19, "0": 0.44, "-1": 2.36, "-2": 5.56}, "formation_energy_with_fermi_level_in_mid_gap_eV": 0.44, "growth_for_these_energies": {"favours_the_defect": "most", "chemical_potentials_from_elements_at_0_K_eV": {"Ni": -0.49, "Hg": 0.0}, "in_equilibrium_with": ["the phases into which the crystal would decompose, in its place", "solid HgS from the Materials Project", "solid NiS"]}, "unpaired_electrons": {"+1": 3, "0": 2, "-1": 1}, "capture_of_a_carrier": {"charge_before": -1, "captures": "hole", "zero_phonon_line_eV": 1.92, "relaxation_energy_eV": 0.34, "mean_phonon_energy_meV": 40, "huang_rhys_factor": 8.5, "classical_barrier_to_nonradiative_capture_eV": 1.82, "emission_peak_if_radiative_eV": 1.57, "emission_width_at_300_K_eV": 0.34}}, "structure": {"cell": {"a": 5.481, "c": 10.228}, "sites": [["Hg", "4a", 0, 0, 0], ["Be", "4b", 0, 0, 0.5], ["S", "8d", 0.3182, 0.25, 0.125]], "relaxed_in": "r²SCAN", "starting_structure": "a calculated one from the Alexandria database"}, "ground_state": {"method": "r²SCAN", "program": "our DFT code", "energy_above_hull_meV_per_atom": 45, "magnetic_order": "none"}, "notes_on_the_results": {"notes": ["Aligned by the mean electrostatic potential, HSE06's valence-band top lies 0.40 eV below r²SCAN's, and its conduction-band bottom 0.18 eV above r²SCAN's, whose gap is 1.91 eV with the supercell's settings. These values leave out spin–orbit coupling, which hardly changes the ground state's gap. Unless it is said below, a deep level stays put while those edges move, so its depth changes by that edge's shift.", "At a charge of 0, with two unpaired electrons and 82% of the atoms' spin on one Ni, it has 4 S at 2.32 to 2.38 Å, where Hg had 4 S at 2.56 Å. At a charge of −1, with one unpaired electron and 90% of the atoms' spin on one Ni, it has 4 S at 2.35 Å, where Hg had 4 S at 2.56 Å. At a charge of +1, with three unpaired electrons and 61% of the atoms' spin on one Ni, it has 4 S at 2.30 Å, where Hg had 4 S at 2.56 Å.", "At a charge of −2 it or the atoms near it can rearrange, but the best such structure that was found misses being stable by 0.71 eV where it comes nearest: it has 3 S at 2.17 to 2.23 Å, where Hg had 4 S at 2.56 Å (of which 1 S is now 3.10 Å away), and lies 0.6 Å off the site.", "These energies put the crystal 45 meV per atom above its competing phases of other formulas, so it is taken as level with them, which narrows the chemical potentials' range or fixes them.", "At a charge of −1 the defect can capture a hole from the valence-band top, which frees 1.92 eV. The atoms then move, by 3.4 amu^½ Å in mass-weighted distance, and give 0.34 eV to phonons, so the emission peaks at 1.57 eV. Of that relaxation, 0.17 eV is the correction for the cell's size, mostly for the ions' polarisation beyond it. The motion and its forces are only those within the cell. By the forces that set off that motion, the phonons' mean energy is 40 meV, and so the Huang–Rhys factor is 8.5. That makes the band 0.27 eV wide at half its height in the cold, and 0.34 eV at 300 K. The two states' parabolas cross 1.8 eV up, which is the classical barrier to capture without light. Any error in HSE06's gap passes into these energies. Stiff modes rule the phonons' mean energy, so the Huang–Rhys factor is a lower bound. This isn't the light of a transition within Ni's own d or f shells, which wasn't calculated. In our tests in GaN, this method's emission peaks were 0.15 to 0.9 eV too low.", "Where Ni has a partly filled d or f shell, its levels are less sure, since r²SCAN misplaces such a shell. At a charge of +2 a state with four unpaired electrons lay lowest in PBEsol, but had some of its charge in a band. So the one that was kept, with no unpaired electrons, may be an excited state, and that charge more stable than it seems. At a charge of +4 a state with four unpaired electrons lay lowest in PBEsol, but had some of its charge in a band. So the one that was kept, with no unpaired electrons, may be an excited state, and that charge more stable than it seems.", "With the Fermi level at the valence-band top, the formation energy is 1.43 eV at a charge of +4. By these runs that charge is never stable, and in a larger cell the defect may not keep it.", "With the Fermi level less than 0.14 eV below the conduction-band bottom its energy is below zero, so it would form until it had pushed the Fermi level back.", "At a charge of +2, where it isn't stable, the last carriers may be the band's own, which only so small a cell holds near the defect. The level (+1/0) lies inside r²SCAN's own valence band, and would leave the gap if it moved with that edge to HSE06's. An electron that might trap itself beside it wasn't sought. Only the nearest neighbours are listed, so longer bonds may be left out. HSE06 often makes so wide a gap too narrow, by a few tenths of an eV or, in the widest, by over 2 eV, so levels may lie further from one edge or both than is given, and one just inside the true gap may be missed. The edges' error also passes into the formation energies of charged states, and of those with a shallow or localised carrier."]}, "run_times": {"this_property": ["Our DFT code, r²SCAN single point (8 atoms, 75 k-points): 5 s on 4 vCPUs (Intel Xeon).", "Our DFT code, HSE06 single point with band energies (8 atoms, 75 k-points, bands at 1 k-point): 31 s on 16 vCPUs (Intel Xeon).", "Our DFT code, r²SCAN single point with band energies (8 atoms, 147 k-points, bands at 4 k-points): 4 s on 4 vCPUs (AMD EPYC 9R45).", "Our DFT code, r²SCAN DFPT Γ-point phonons, permittivity and Born charges with their ground state (8 atoms, 5×5×5 k-mesh, further k-points of its own for the field's response): 23 s on 16 vCPUs (AMD EPYC).", "Our DFT code, r²SCAN DFPT Γ-point phonons with their ground state (8 atoms, 432 k-points): 28 s on 16 vCPUs (AMD EPYC).", "pydefect, finite-size charge corrections, 41 runs: 1 to 3 s each on 4 vCPUs, summing to 79 s.", "Its runs, timed or not, include those on the perfect crystal, and any on an element, but not those behind its hull of competing phases."]}}